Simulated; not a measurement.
{"formula": "Mg6SnBi2", "space_group": "Immm", "property": "relaxed structure and formation energy", "method": {"name": "r²SCAN+rVV10", "program": "dft"}, "notes": ["A learned potential took the relaxation's first steps, and DFT finished it. No distortion of lower symmetry was looked for, except any that an order of spins or orbitals brings, so the crystal may be unstable against one.", "The values with spin–orbit coupling rest on a further run, with no atom moved. All the others leave it out. In our tests on four compounds of Pb, formation energies lay 0.12 eV per atom below measured enthalpies on average without the coupling, and 0.03 below with it.", "The hull is built from a list of measured and predicted phases of these elements, in the same method. Most of those were relaxed by a learned potential and then loosely by DFT, which in a few left the potential's cell as it was.", "Without spin–orbit coupling, which lowers free atoms of Tl, Pb, Bi and Po, the cohesive energy is too high.", "The states at the Fermi level are averaged over about 0.1 eV.", "A label such as Mg1 counts that element's sites, in the structure's order.", "The formation energy is relative to hcp Mg, grey Sn and rhombohedral Bi.", "Our list of phases has no other structure of this formula, so none was compared."], "caution": "Some of these results are doubtful; see the notes after them.", "structure": {"cell": {"a": 5.311, "b": 6.687, "c": 14.041}, "sites": [["Mg", "4g", 0, 0.2236, 0], ["Mg", "8l", 0, 0.2336, 0.3393], ["Sn", "2b", 0, 0.5, 0.5], ["Bi", "4j", 0.5, 0, 0.3326]], "relaxed_in": "r²SCAN+rVV10", "before_relaxation": {"source": "a calculated one from the Alexandria database", "space_group": "Immm", "cell": {"a": 4.842, "b": 6.91, "c": 15.493}, "sites": [["Mg", "4g", 0, 0.2488, 0], ["Mg", "8l", 0, 0.2669, 0.3402], ["Sn", "2b", 0, 0.5, 0.5], ["Bi", "4j", 0.5, 0, 0.3313]]}}, "values": {"formation_energy_eV_per_atom": -0.137, "energy_above_hull_meV_per_atom": 123, "cohesive_energy_eV_per_atom": 2.3, "band_gap_eV": 0.0, "states_at_fermi_level_per_eV_per_atom": 0.44, "unenhanced_sommerfeld_coefficient_mJ_per_K2_per_mol_of_atoms": 1.04, "density_g_per_cm3": 4.55, "volume_Å3_per_atom": 27.7, "magnetic_order": "none", "formation_energy_with_spin_orbit_eV_per_atom": -0.116, "band_gap_with_spin_orbit_eV": 0.0, "states_at_fermi_level_with_spin_orbit_per_eV_per_atom": 0.44, "dimensions_of_bonding": 3, "is_polar": false, "nearest_neighbours_Å": {"Mg–Sn": 2.87, "Mg–Bi": 2.99, "Mg–Mg": 2.99}, "neighbours": {"Mg1": "6 Mg (1 at 2.99, 4 at 3.50 and 1 at 3.70 Å), 2 Bi at 2.99 Å and 2 Sn at 3.05 Å", "Mg2": "1 Sn at 2.87 Å, 3 Bi (1 at 3.00 and 2 at 3.08 Å) and 6 Mg at 3.12 to 3.66 Å", "Sn": "8 Mg (4 at 2.87 and 4 at 3.05 Å) [cube]", "Bi": "8 Mg (2 at 2.99, 2 at 3.00 and 4 at 3.08 Å) [cube]"}, "lowest_mixture_of_other_formulas": [{"formula": "Mg3Bi2", "space_group": "P-3m1", "share_of_atoms": 0.556, "formation_energy_eV_per_atom": -0.31, "structure_is_from": "the Materials Project"}, {"formula": "Mg2Sn", "space_group": "Fm-3m", "share_of_atoms": 0.333, "formation_energy_eV_per_atom": -0.262, "structure_is_from": "the Materials Project"}, {"formula": "Mg", "share_of_atoms": 0.111}], "energy_above_that_mixture_meV_per_atom": 123}, "notes_on_the_results": {"notes": ["In a separate calculation of its elastic constants at 0 K, a strain lowered the structure's energy, so it came out mechanically unstable. These values are for it undistorted.", "No lower state came from starting with parallel or opposed spins."], "on_the_method": {"known_error": "On compounds with a large volume per atom in our tests, it missed measured formation enthalpies by 0.06 eV per atom and volumes by 1.7% on average. Its competing phases and elements may have used any of our builds. Put on one zero, their energies agreed within 0.13 meV per atom in nine of ten, but about one magnetic run in fifty ended in another state."}}, "run_times": {"relaxation_and_ground_state": ["The learned potential PET-MAD, first guess at the structure, which DFT may not use (9 atoms): 12 s on 4 vCPUs (AMD EPYC).", "r²SCAN+rVV10 single point, 8 runs (9 atoms): from 11 s (128 k-points, light settings) to 27 s (135 k-points, spin-polarised, light settings) on 4 vCPUs, summing to 2.4 min.", "r²SCAN+rVV10 single point, 3 runs: from 6 s (9 atoms, 360 k-points) to 11 s (18 atoms, 64 k-points, spin-polarised, light settings) on 16 vCPUs (AMD EPYC), summing to 27 s.", "r²SCAN+rVV10 relaxation, 2 runs (9 atoms): 12 s (144 k-points, 9 steps) and 18 s (360 k-points, 8 steps) on 16 vCPUs (AMD EPYC).", "r²SCAN+rVV10 single point with band energies (9 atoms, 200 k-points, bands at 162 k-points): 15 s on 16 vCPUs (AMD EPYC).", "r²SCAN+rVV10 single point with density of states (9 atoms, 72 k-points, 576-point k-mesh for the density of states): 12 s on 16 vCPUs (AMD EPYC).", "r²SCAN+rVV10+SOC single point with density of states (9 atoms, 72 k-points, 576-point k-mesh for the density of states): 16 s on 16 vCPUs (AMD EPYC).", "Together these used 37 vCPU-minutes."]}}